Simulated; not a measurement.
{"formula": "PbTaSe2", "space_group": "P-6m2", "property": "relaxed structure and ground state", "method": {"name": "MS2", "program": "VASP 6.6.1", "in_general": "The crystal is relaxed with density functional theory in VASP, a plane-wave PAW code, using MS2, a meta-GGA functional, with spin. DFT starts from a learned potential's guess (PET-MAD or PET-OMat) where that lies near the starting structure, and from the starting structure too where the guess goes far. A few collinear magnetic orders are tried wherever a moment survives, and the relaxation keeps the starting symmetry unless such an order lowers it. All this is at 0 K, for perfectly ordered crystals, without zero-point energy, spin–orbit coupling, a Hubbard U or long-range dispersion forces. VASP gives the energies, forces and stresses, and our own optimiser moves the atoms and the cell, with the stress corrected for the finite cutoff. In our tests, runs on one structure settled in states up to 0.17 eV per atom apart, and volumes were up to 8% too small."}, "values": {"volume_Å3_per_atom": 23.91, "density_g_per_cm3": 9.48, "formation_energy_eV_per_atom": -0.666, "band_gap_eV": 0.0, "magnetic_order": "none"}, "structure": {"cell": {"a": 3.433, "c": 9.37}, "sites": [["Pb", "1a", 0, 0, 0], ["Ta", "1d", "1/3", "2/3", 0.5], ["Se", "2g", 0, 0, 0.324]], "relaxed_in": "MS2", "starting_structure": "a measured one from the Crystallography Open Database", "before_relaxation": {"space_group": "P-6m2", "cell": {"a": 3.44, "c": 9.35}, "sites": [["Pb", "1a", 0, 0, 0], ["Ta", "1d", "1/3", "2/3", 0.5], ["Se", "2g", 0, 0, 0.31]]}}, "measured": ["Measured at an unlisted temperature: a = 3.440 Å and c = 9.350 Å (Physica B and C (Netherland) 99, 121, 1980; COD 1537921). The relaxed volume is 0.2% smaller. In the measured cell, the relaxed fractional coordinates put every atom within 0.14 Å of its measured place. One Pb atom's 2 nearest Se in the measured crystal lie at a mean of 2.90 Å, and in the relaxed one the same atoms lie at a mean of 3.04 Å. One Ta atom's 6 nearest Se in the measured crystal lie at a mean of 2.66 Å, and in the relaxed one the same atoms lie at a mean of 2.58 Å. Either the calculation or the measurement may be at fault, since published coordinates are often much less sure than the cell."], "notes_on_the_results": {"notes": ["Relaxed PbTaSe₂: space group P-6m2, 4 atoms in the primitive cell, 23.91 Å³ per atom, 9.48 g/cm³", "Neighbours: Pb has 2 Se at 3.04 Å (180° apart) and 6 Pb at 3.43 Å. Ta has 6 Se at 2.58 Å and 6 Ta at 3.43 Å [TaSe₆ trigonal prism]. Se has 3 Ta at 2.58 Å and 1 Pb at 3.04 Å.", "DFT ends in this structure both from the starting structure and from a learned potential's guess.", "Formation energy: −0.666 eV per atom, from fcc Pb (space group Fm-3m), bcc Ta (space group Im-3m) and trigonal Se (space group P3_121).", "Magnetism: no moments. No lower state came from starting with parallel spins. The first, coarse run had moments, which died in the relaxation.", "Band gap (MS2): none, so it is a metal. The density of states at the Fermi level, averaged over about 0.1 eV, is 0.43 per eV per atom."]}, "run_times": {"this_calculation": ["VASP, MS2 single point, 4 runs (4 atoms, light settings): from 38 s (324 k-points) to 1.9 min (324 k-points, spin-polarised) on 4 vCPUs (AMD EPYC), summing to 5.1 min.", "The learned potential PET-OMat, finite-difference Hessian to precondition DFT's relaxation, 5 runs (4 atoms): 8 to 12 s each on 4 vCPUs (AMD EPYC), summing to 49 s.", "VASP, MS2 relaxation, 3 runs (4 atoms, 4 steps): from 3.2 min to 7.6 min (both of those: 324 k-points, spin-polarised) on 16 vCPUs, summing to 14 min.", "VASP, MS2 relaxation, 2 runs (4 atoms, 147 k-points, spin-polarised, 5 steps): 5.0 to 9.2 min each on 4 vCPUs (AMD EPYC).", "VASP, MS2 single point with band energies (4 atoms, 720 k-points, bands at 120 k-points): 3.5 min on 4 vCPUs (Intel Xeon).", "Together these used 5.4 vCPU-hours."]}}